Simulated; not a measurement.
{"formula": "LaCu3Te3", "space_group": "R-3", "property": "refractive index and optical absorption", "method": {"name": "r²SCAN+rVV10 by independent particles, moved to HSE06's gap, without excitons, local fields, phonons or spin–orbit coupling", "program": "dft", "known_error": "In our tests on 54 crystals with direct gaps over 1.2 eV, it missed the refractive index measured below the gap by 3% on average, while Abbe numbers were about a quarter too high, and absorption near the edge was often only half the measured."}, "notes": ["If p, d or f levels of Te form a band edge, spin–orbit coupling mixes them, which can brighten a weak or forbidden transition, though not one that parity forbids, and can shrink the spread between polarisations. r²SCAN+rVV10 misplaces the f levels of La, so the transitions from or to them are unreliable.", "The onsets share the error of HSE06's gap. In our tests on 80 compounds of Cu or Ag, HSE06 missed the measured gap by 0.35 eV on average, and was usually too narrow.", "The remaining notes are on the crystal's structure and ground state.", "r²SCAN+rVV10 puts Cu's and Ag's filled d levels too high, so such a compound's gap is typically 0.6 to 1.1 eV too narrow, and can close.", "With spin–orbit coupling a gap in r²SCAN+rVV10 is usually too narrow, so it needn't be nearer the real one than the gap without."], "caution": "Some of these results are doubtful; see the notes after them.", "structure": {"cell": {"a": 7.476, "c": 21.628}, "sites": [["La", "6c", 0, 0, 0.166], ["Cu", "18f", 0.0087, 0.3623, 0.6241], ["Te", "18f", 0.0025, 0.3155, 0.4128]], "relaxed_in": "r²SCAN+rVV10", "starting_structure": "a calculated one from the Alexandria database"}, "values": {"refractive_index_at_long_wavelengths": 3.32, "electronic_permittivity": 11.0, "refractive_index_at_589_nm": 4.67, "refractive_index_at_589_nm_by_polarisation": {"across c": 4.53, "along c": 4.94}, "birefringence_at_long_wavelengths": 0.126, "birefringence_at_589_nm": 0.411, "abbe_number": null, "onset_of_direct_absorption_at_1_per_μm_eV": 1.85, "onset_above_band_gap_eV": 0.69, "onset_of_direct_absorption_at_10_per_μm_eV": 2.01, "direct_absorption_at_589_nm_per_μm": 19, "efficiency_of_an_ideal_solar_cell_0.5_μm_thick_by_direct_absorption_percent": 14.5}, "ground_state": {"method": "r²SCAN+rVV10", "program": "dft", "energy_above_hull_meV_per_atom": 74, "magnetic_order": "none"}, "notes_on_the_results": {"notes": ["Every transition is moved up by 0.43 eV, which makes the least direct gap 1.74 eV, as in HSE06. The band gap in HSE06 is 1.17 eV, and without phonons nothing is absorbed between the two.", "The transition across r²SCAN+rVV10's least direct gap, at Γ, is weak: its Kane energy 2|p|²/m is 0.01 eV, as a mean over polarisations (0.02 across c and 0.00 along c). That is summed over the 2 transitions within about 0.03 eV of the lowest. The first transition at that point whose mean Kane energy is 1 eV or more lies 0.25 eV higher.", "Some polarisation reaches 1 per μm at 1.82 eV, and at 1.94 eV all of them do, a spread of 0.11 eV. By axis, it is first reached at 1.94 eV across c and 1.82 eV along c.", "Up to 9 eV, the mean ε₂, smoothed by 0.1 eV, has peaks of 12 at 2.3 eV and 13 at 3.1 eV.", "Light of 589 nm lies above the direct gap, so the index there is the real part of a complex one, which we haven't tested and which can change fast with the wavelength. The mean index doesn't rise from 656 nm to 486, where it is 4.34 and 3.79, so it has no Abbe number.", "Sunlight (AM1.5G) offers 41.6 mA/cm² above the band gap of 1.17 eV, of which a film 500 nm thick on a mirror, with no reflection at its front, absorbs 18.5 by direct transitions. With only the radiative loss of a perfect absorber with that gap, a film's efficiency would be 14.5%. With so indirect a gap a real film also absorbs with a phonon's help, as silicon does, and could be far more efficient.", "Spin–orbit coupling, which is left out, narrows the least direct gap by 0.24 eV, and may move the onsets by as much."]}, "run_times": {"this_property": ["HSE06 single point with band energies (14 atoms, 4×4×4 k-mesh, bands at 2 k-points): 72 s on 16 vCPUs (AMD EPYC).", "HSE06 single point (14 atoms, 4×4×4 k-mesh): 47 s on 16 vCPUs (AMD EPYC).", "r²SCAN+rVV10 single point with independent-particle optics (14 atoms, 100 k-points, 204 bands, k·p interpolation between the k-points): 1.7 min on 4 vCPUs (AMD EPYC).", "r²SCAN+rVV10 single point with independent-particle optics (14 atoms, 100 k-points, 1 k-point for the optics, 46 empty bands): 19 s on 16 vCPUs (AMD EPYC).", "Together these used 44 vCPU-minutes."]}}